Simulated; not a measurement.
{"formula": "CdCr2O4", "space_group": "Fd-3m", "property": "relaxed structure and ground state", "method": {"name": "revPBE+D3", "program": "dft", "in_general": "The crystal is relaxed with density functional theory in a plane-wave PAW code, using revPBE+D3, with spin. That is revPBE, a GGA functional, with the D3(BJ) correction for dispersion forces. DFT starts from a learned potential's guess (PET-MAD or PET-OMat) where that lies near the starting structure, and from the starting structure too where the guess goes far. A few collinear magnetic orders are tried wherever a moment survives, and the relaxation keeps the starting symmetry unless such an order lowers it. All this is at 0 K, for perfectly ordered crystals, without zero-point energy, spin–orbit coupling or a Hubbard U."}, "structure": {"origin_choice": 2, "cell": {"a": 8.631}, "sites": [["Cd", "8a", 0.125, 0.125, 0.125], ["Cr", "16d", 0.5, 0.5, 0.5], ["O", "32e", 0.2685, 0.2685, 0.2685]], "relaxed_in": "revPBE+D3", "starting_structure": "a measured one from the Crystallography Open Database", "before_relaxation": {"space_group": "Fd-3m", "origin_choice": 2, "cell": {"a": 8.596}, "sites": [["Cd", "8a", 0.125, 0.125, 0.125], ["Cr", "16d", 0.5, 0.5, 0.5], ["O", "32e", 0.2646, 0.2646, 0.2646]]}}, "values": {"volume_Å3_per_atom": 11.48, "density_g_per_cm3": 5.79, "formation_energy_eV_per_atom": -1.647, "band_gap_eV": 1.45, "least_direct_gap_eV": 1.58, "magnetic_order": "antiferromagnetic", "net_spin_moment_μB_per_formula_unit": 0.0, "largest_atomic_spin_moment_μB": 2.38}, "measured": ["Measured at an unlisted temperature: a = 8.596 Å (Raccah et al., Journal of Applied Physics, 1966; COD 9012052). The relaxed volume is 1.2% larger. In the measured cell, the relaxed fractional coordinates put every atom within 0.06 Å of its measured place."], "notes_on_the_results": {"notes": ["Relaxed CdCr₂O₄: space group Fd-3m, 14 atoms in the primitive cell, 11.48 Å³ per atom, 5.79 g/cm³", "Neighbours: Cd has 4 O at 2.14 Å [CdO₄ tetrahedron]. Cr has 6 O at 2.01 Å [CrO₆ octahedron, angles 81 to 99°]. O has 3 Cr at 2.01 Å and 1 Cd at 2.14 Å. The shortest Cr–Cr distance is 3.05 Å, Cd–Cr 3.58 Å and Cd–Cd 3.74 Å.", "Formation energy: −1.647 eV per atom, from hcp Cd (space group P6_3/mmc), antiferromagnetic bcc Cr (space group Im-3m) and O₂ molecules.", "Magnetism: antiferromagnetic, with no net moment. Spins are opposed in 2/3 of the Cr–Cr pairs at 3.05 Å. The spins form (210) layers 1.0 Å apart, two up and two down. The moments within atomic spheres, whose radii are about 0.4 of each atom's shortest bond and so grow with it, are Cr ±2.38 μB.", "This is the lowest state found from six collinear starts. On the structure relaxed from parallel spins, rougher runs with fewer k-points give the states these energies in meV per Cr, by the share of Cr–Cr pairs that are opposed: this order (2/3 at 3.06 Å and 1/3 at 5.30 Å), −12.2; 2/3 at 3.06 Å and 2/3 at 5.30 Å, −8.2; 1/3 at 3.06 Å and 2/3 at 5.30 Å, −7.1; half at 3.06 Å and half at 5.30 Å, −6.4; parallel, 0. With each relaxed and with the full k-points, this state lies 15.3 meV per Cr below parallel spins. The list leaves out the state without moments, which lies at +1620.", "This order strains the crystal by up to 0.7% and shifts atoms by up to 0.02 Å, which is averaged out in the structure above.", "Band gap (revPBE+D3): 1.45 eV, indirect. The least direct gap is 1.58 eV. That is in the zone of the magnetic cell, which is twice as large as the crystal's primitive cell and folds its bands."]}, "run_times": {"this_calculation": ["revPBE+D3 single point, 9 runs: from 5 s (14 atoms, 4×4×4 k-mesh, light settings) to 66 s (28 atoms, 108 k-points, spin-polarised) on 4 vCPUs, summing to 3.4 min.", "revPBE+D3 relaxation (14 atoms, 4×4×4 k-mesh, spin-polarised, 4 steps): 28 s on 4 vCPUs (Intel Xeon).", "revPBE+D3 relaxation (28 atoms, 36 k-points, spin-polarised, 6 steps): 37 s on 16 vCPUs (AMD EPYC).", "revPBE+D3 single point with band energies, 2 runs (28 atoms, 108 k-points, spin-polarised): 27 s (bands at 13 k-points) and 54 s (bands at 42 k-points) on 16 vCPUs (AMD EPYC).", "s-dftd3, D3 dispersion energies at several volumes (14 atoms): 1 s on 4 vCPUs (AMD EPYC).", "Together these used 47 vCPU-minutes."]}}